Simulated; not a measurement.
{"formula": "Ca2IrB", "space_group": "R3m", "property": "relaxed structure and formation energy", "method": {"name": "r²SCAN+rVV10", "program": "our DFT code", "known_error": "On layered crystals in our tests, it missed measured formation enthalpies by 0.08 eV per atom and volumes by 1.9% on average. Its competing phases and elements may have used one too. Put on one zero, their energies agreed within 0.13 meV per atom in nine of ten, but about one magnetic run in fifty ended in another state."}, "notes": ["A learned potential took the relaxation's first steps, and DFT finished it. No distortion of lower symmetry was looked for, except any that an order of spins or orbitals brings, so the crystal may be unstable against one.", "The values with spin–orbit coupling rest on a further run, with no atom moved. All the others leave it out. In our tests on six compounds, our DFT code and VASP differed by 0.01 eV per atom on average in the coupling's effect on the formation energy.", "The hull is built from a list of measured and predicted phases of these elements, in the same method. Most of those were relaxed by a learned potential and then loosely by DFT, which in a few left the potential's cell as it was.", "In our tests the cohesive energies of 22 transition metals missed by 0.4 eV per atom on average, and a compound carries its elements' errors in proportion.", "The states at the Fermi level are averaged over about 0.1 eV.", "A label such as Ca1 counts that element's sites, in the structure's order.", "The formation energy is relative to fcc Ca, fcc Ir and α-rhombohedral B."], "caution": "Some of these results are doubtful; see the notes after them.", "structure": {"cell": {"a": 3.654, "c": 23.186}, "sites": [["Ca", "3a", 0, 0, 0], ["Ca", "3a", 0, 0, 0.183], ["Ir", "3a", 0, 0, 0.4247], ["B", "3a", 0, 0, 0.7582]], "relaxed_in": "r²SCAN+rVV10", "before_relaxation": {"source": "a calculated one from the Alexandria database", "space_group": "R3m", "cell": {"a": 3.699, "c": 23.201}, "sites": [["Ca", "3a", 0, 0, 0], ["Ca", "3a", 0, 0, 0.1814], ["Ir", "3a", 0, 0, 0.4239], ["B", "3a", 0, 0, 0.7574]]}}, "values": {"formation_energy_eV_per_atom": -0.431, "energy_above_hull_meV_per_atom": 34, "cohesive_energy_eV_per_atom": 5.01, "band_gap_eV": 0.0, "states_at_fermi_level_per_eV_per_atom": 0.55, "unenhanced_sommerfeld_coefficient_mJ_per_K2_per_mol_of_atoms": 1.29, "density_g_per_cm3": 5.26, "volume_Å3_per_atom": 22.35, "magnetic_order": "none", "formation_energy_with_spin_orbit_eV_per_atom": -0.42, "band_gap_with_spin_orbit_eV": 0.0, "states_at_fermi_level_with_spin_orbit_per_eV_per_atom": 0.52, "dimensions_of_bonding": 2, "is_polar": true, "nearest_neighbours_Å": {"Ir–B": 2.11, "Ca–B": 2.99, "Ca–Ir": 2.99}, "neighbours": {"Ca1": "3 Ir at 2.99 Å, 3 B at 2.99 Å and 6 Ca at 3.65 Å", "Ca2": "3 B at 2.99 Å, 3 Ir at 2.99 Å and 6 Ca at 3.65 Å", "Ir": "3 B at 2.11 Å and 6 Ca at 2.99 Å [IrB₃ trigonal plane]", "B": "3 Ir at 2.11 Å and 6 Ca at 2.99 Å"}, "shortest_distances_of_other_pairs_Å": {"Ir–Ir": 3.65}, "lowest_mixture_of_other_formulas": [{"formula": "CaIr2B2", "space_group": "Fddd", "share_of_atoms": 0.625, "formation_energy_eV_per_atom": -0.744, "structure_is_from": "the Materials Project"}, {"formula": "Ca", "share_of_atoms": 0.375}], "energy_above_that_mixture_meV_per_atom": 34}, "notes_on_the_results": {"notes": ["The strongest bonds, judged by their lengths, form layers, and the shortest contact between those is Ca–Ca at 4.07 Å.", "Another structure of this formula, one from our own calculations in space group P-3m1, lies 34 meV per atom below the crystal. That structure has a formation energy of −0.465 eV per atom and 20.2 Å³ per atom, and is listed with 4 atoms in its primitive cell. On its own mesh of k-points, that structure's gap is zero in r²SCAN+rVV10.", "The relaxed crystal is itself among the listed phases, one from Alexandria.", "No lower state came from starting with parallel or opposed spins.", "The Ca–Ca contact of 4.07 Å isn't counted as a bond, but is at most 5% longer than the bonds in Ca metal, so the crystal's bonding may well be three-dimensional after all."]}, "run_times": {"relaxation_and_ground_state": ["The learned potential PET-MAD, first guess at the structure, which DFT may not use (4 atoms): 13 s on 4 vCPUs (Intel Xeon).", "Our DFT code, r²SCAN+rVV10 single point, 8 runs: from 7 s (4 atoms, 432 k-points, light settings) to 23 s (8 atoms, 200 k-points, spin-polarised, light settings) on 4 vCPUs (AMD EPYC), summing to 1.9 min.", "Our DFT code, r²SCAN+rVV10 single point, 2 runs (8 atoms, 216 k-points, spin-polarised, light settings): 14 s each on 16 vCPUs (AMD EPYC).", "Our DFT code, r²SCAN+rVV10 relaxation (4 atoms, 400 k-points, 8 steps): 21 s on 4 vCPUs (AMD EPYC).", "Our DFT code, r²SCAN+rVV10 relaxation (4 atoms, 2,700 k-points, 4 steps): 16 s on 16 vCPUs (AMD EPYC).", "Our DFT code, r²SCAN+rVV10 single point with band energies (4 atoms, 578 k-points, bands at 267 k-points): 28 s on 4 vCPUs (AMD EPYC).", "Our DFT code, r²SCAN+rVV10 single point with density of states (4 atoms, 2,000 k-points): 11 s on 16 vCPUs (AMD EPYC).", "Our DFT code, r²SCAN+rVV10+SOC single point with density of states (4 atoms, 2,000 k-points): 18 s on 16 vCPUs (AMD EPYC).", "Together these used 31 vCPU-minutes."]}}